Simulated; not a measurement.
{"molecule": "WEtCl5", "what": "How pentachloro(ethyl)tungsten ionises, takes up an electron and breaks into ions, in the gas", "formula": "C2H5Cl5W", "ligands": {"Et": "ethyl"}, "about": "Each species is calculated as one molecule in vacuum, in its lowest form found. Molecules are chosen to fill series, and some have never been made.", "series": ["The ions of WCl5X, in the gas", "Ions by the loss of X from WCl5X, in the gas", "Ions by the loss of Cl from WCl5X, in the gas"], "method": {"program": "PySCF 2.15.1, with density fitting. Our own code converges most of its orbitals, by direct minimisation, moves the atoms, and does some of its sums in a faster order.", "structures": "Relaxed in ωB97X-D3(BJ) and def2-TZVP (def2-SVP on C and H past 12 atoms), with core potentials beyond Kr, and with diffuse s and p functions for an anion. Differences of its forces gave the harmonic vibrations. Hirshfeld's charges and spins rest on spherical, spin-restricted Hartree–Fock atoms in their ground configurations, with fractional fillings.", "search": "A neutral's shapes, conformers and spins were searched with the learned potential OrbMol-v2, and then with DFT. Each ion was relaxed in its likely spins, first in def2-SVP, from the neutral's structure, from forms that the potential proposed and, with up to 8 atoms, from stretched and bent ones. It's the lowest form that any start reached, even if its bonds changed. Other isomers weren't searched for, and may lie lower.", "energies": "Differences of single points on those structures, with all electrons and scalar relativity (X2C), in x2c-TZVPPall with diffuse s, p and d functions (on H, x2c-TZVPall with a diffuse s). Each electronic state is the lowest found in ωB97X-D3(BJ), and the other methods start from it. Open shells are unrestricted, and so is a singlet where that was found to lower it. The main method is ωB97M-V, whose VV10 term is added after convergence, and B2GP-PLYP is a double hybrid. Each species has the spin that is lowest in ωB97M-V, unless all three other functionals put another lower. PBE0, and r²SCAN more so, tend to spread a hole or an extra electron too widely, which makes such ions too stable. An anion counts only if it holds its electron, in ωB97M-V and at its own structure, since the energy of one that doesn't depends on the basis.", "shared_terms": "Every method's value includes the same spin–orbit shift, from two-component X2C with Boettger's screening, in a split-valence basis, with 30% exact and 70% non-collinear Slater exchange, whose spin part is scaled where a transition metal's spin would otherwise change. In tests that scaling itself lowered a state by up to 0.14 eV (2% of an ionisation energy), and which states had it isn't recorded. The shift can also miss much of a degenerate level's lowering, which matters most in small radicals of heavy metals. Adiabatic values and thresholds are for 0 K, with the same unscaled zero-point energies. Vertical ones have none. An affinity is positive where the anion lies below the neutral.", "neutrals_whose_search_was_refined_in_PBE0-D3(BJ)_in_dft": ["WEtCl5", "WCl5", "C2H5"]}, "checks_against_measurements": ["On 24 measured vertical ionisation energies of transition metals' compounds (d⁰ and d¹⁰ halides and oxides, metallocenes and two carbonyls), ωB97M-V is off by a mean of 0.22 eV (2.3%), which passes the limit of 5% that was set beforehand, as do its trends. It had no case like this one, so this counts as unchecked.", "On 23 measured adiabatic ionisation energies of transition metals' compounds (small oxides, carbonyls, Cp compounds and three monofluorides), ωB97M-V is off by a mean of 0.22 eV (2.9%), which passes the limit of 5% that was set beforehand, as do its trends. It had no case like this one, so this counts as unchecked.", "On 36 measured adiabatic electron affinities of transition metals' compounds (mostly oxides and carbonyls, with only two halides), ωB97M-V is off by a mean of 0.20 eV (9.8%), which passes the limit of 12% that was set beforehand, as do its trends. It had no case like this one, so this counts as unchecked.", "On 14 measured vertical detachment energies (two thirds of them of metal halides' closed-shell anions), ωB97M-V is off by a mean of 0.13 eV (2.7%), but that is too few to judge. It gave no value for 1 more. Its mean signed error is -2.0%, and its largest is 0.22 eV. Its differences between related molecules are 17% off, and 5 of the 5 that are clearly not zero have the right sign. The other methods' mean errors are PBE0-D3(BJ) 11.1% on 14, r²SCAN-D4 15.0% on 14, B2GP-PLYP-D3(BJ) 5.4% on 14, CCSD(T) 1.2% on 14.", "On 16 measured thresholds of dissociative ionisation (of halomethanes, three hydrides and three carbonyls), ωB97M-V is off by a mean of 0.25 eV (2.1%), which passes the limit of 3% that was set beforehand, as do its trends. It had no case like this one, so this counts as unchecked.", "Vertical affinities and the other thresholds have no check of their own."], "check_of_the_search": "120 of these molecules, of up to 25 atoms, were drawn at random and calculated again from other starts, with twice the search. Of 63 main-group ones, 59 kept their ionisation energies and adiabatic affinity within 0.05 eV (about 0.5% of an ionisation energy), and in 1 a value changed by over 0.2 eV or only one search found the ion. Of 57 with a transition metal, 54 kept their ionisation energies and adiabatic affinity within 0.05 eV (about 0.5% of an ionisation energy), and in none a value changed by over 0.2 eV or only one search found the ion.", "check_in_a_second_code": "Psi4 1.11 repeated ωB97M-V's single points for 56 small molecules drawn at random, from its own first guess and with no search for the electronic state. Of 99 adiabatic ionisation energies and affinities, 88 agree within 0.02 eV (about 0.2% of an ionisation energy, or 1% of an affinity), and 9 differ by over 0.1 eV. In 8 of those Psi4's total energies are the higher, as they would be if it stopped in a higher state. The median difference is 0.3 meV. ", "doubts": ["Some of these results are doubtful; see the notes after them."], "ionisation": {"vertical_ionisation_energy": {"eV": {"ωB97M-V": 9.96, "PBE0-D3(BJ)": 9.66, "r²SCAN-D4": 9.45, "B2GP-PLYP-D3(BJ)": 9.84}, "agreement": "They agree on its sign, and span 0.51 eV (5% of ωB97M-V's).", "of_which_eV": {"spin–orbit": 0.0}}, "adiabatic_ionisation_energy": {"the_ion_is": "rearranged", "eV": {"ωB97M-V": 7.11, "PBE0-D3(BJ)": 7.24, "r²SCAN-D4": 7.42, "B2GP-PLYP-D3(BJ)": 7.42}, "agreement": "They agree on its sign, and span 0.31 eV (4% of ωB97M-V's).", "of_which_eV": {"zero-point": 0.05, "spin–orbit": -0.07}}, "the_ion's_relaxation_from_the_neutral's_structure_in_ωB97M-V_eV": -2.83, "the_orbital_that_is_emptied_in_ωB97M-V": {"percent_on": {"Cl 3p": 54, "C 2p": 24, "W 5d": 13, "H 1s": 6}, "rms_radius_Å": 2.1, "without_that_electron_it_is_a": "doublet"}, "notes": ["WEtCl5⁺ has 1 stretched or broken W–C bond (3.61 Å) and 1 new C–Cl contact at a bonding distance (1.83 Å).", "A spectrum is unlikely to show the adiabatic value, since that form is so unlike the neutral, and a barrier may lie between them.", "In the search's def2-SVP, the lowest form with the neutral's bonds is a doublet 1.8 eV higher, which may not be a minimum."]}, "attachment": {"vertical_electron_affinity": {"eV": {"ωB97M-V": 3.65, "PBE0-D3(BJ)": 3.37, "r²SCAN-D4": 3.14, "B2GP-PLYP-D3(BJ)": 3.26}, "agreement": "They agree on its sign, and span 0.51 eV (14% of ωB97M-V's).", "of_which_eV": {"spin–orbit": 0.11}}, "adiabatic_electron_affinity": {"eV": {"ωB97M-V": 3.97, "PBE0-D3(BJ)": 3.65, "r²SCAN-D4": 3.49, "B2GP-PLYP-D3(BJ)": 3.57}, "agreement": "They agree on its sign, and span 0.48 eV (12% of ωB97M-V's).", "of_which_eV": {"zero-point": 0.04, "spin–orbit": 0.11}}, "anion's_vertical_detachment_energy": {"eV": {"ωB97M-V": 4.22, "PBE0-D3(BJ)": 3.87, "r²SCAN-D4": 3.6, "B2GP-PLYP-D3(BJ)": 3.74}, "agreement": "They agree on its sign, and span 0.62 eV (15% of ωB97M-V's).", "of_which_eV": {"spin–orbit": 0.11}}, "the_ion's_relaxation_from_the_neutral's_structure_in_ωB97M-V_eV": -0.29, "the_extra_electron's_orbital_in_the_relaxed_anion_in_ωB97M-V": {"percent_on": {"W 5d": 66, "Cl 3p": 30}, "rms_radius_Å": 1.8, "without_that_electron_it_is_a": "singlet"}}, "breaking": {"a_threshold_is": "The least energy that an electron has to bring, for two parts at rest in their lowest forms. An ion can appear later than that, since no barrier or rate of breaking is calculated, and attachment happens only at the molecule's resonances, which aren't calculated either. A negative threshold means that the step gives out energy. To break a bond into neutrals or an ion pair, an electron usually has to excite the molecule first, which can take several eV more than the energy given. Only the breaks that are listed were calculated, and another, such as one within a ligand or the loss of H2 or HX, may need less.", "breaks": [{"parts": [{"species": "WCl5", "name": "tungsten pentachloride", "spins": {"WCl5": "doublet", "WCl5⁺": "singlet", "WCl5⁻": "triplet"}, "in_ωB97M-V_eV": {"adiabatic ionisation energy": 8.82, "adiabatic electron affinity": 3.58}}, {"species": "C2H5", "name": "ethyl radical", "spins": {"C2H5": "doublet", "C2H5⁺": "singlet", "C2H5⁻": "singlet"}, "in_ωB97M-V_eV": {"adiabatic ionisation energy": 7.99, "adiabatic electron affinity": -0.24}}], "thresholds": [{"bond dissociation energy at 0 K": "WEtCl5 → WCl5 + C2H5", "eV": {"ωB97M-V": 0.79, "PBE0-D3(BJ)": 0.91, "r²SCAN-D4": 0.93, "B2GP-PLYP-D3(BJ)": 1.09}, "agreement": "They agree on its sign, and span 0.30 eV (38% of ωB97M-V's).", "of_which_eV": {"zero-point": -0.16, "spin–orbit": -0.1}}, {"dissociative ionisation": "e⁻ + WEtCl5 → WCl5⁺ + C2H5 + 2 e⁻", "eV": {"ωB97M-V": 9.61, "PBE0-D3(BJ)": 9.45, "r²SCAN-D4": 9.26, "B2GP-PLYP-D3(BJ)": 9.49}, "agreement": "They agree on its sign, and span 0.35 eV (4% of ωB97M-V's).", "of_which_eV": {"zero-point": -0.14, "spin–orbit": 0.01}, "dissociation_energy_of_WEtCl5⁺_into_these_in_ωB97M-V_eV": 2.5}, {"dissociative ionisation": "e⁻ + WEtCl5 → WCl5 + C2H5⁺ + 2 e⁻", "eV": {"ωB97M-V": 8.78, "PBE0-D3(BJ)": 9.07, "r²SCAN-D4": 9.21, "B2GP-PLYP-D3(BJ)": 9.17}, "agreement": "They agree on its sign, and span 0.43 eV (5% of ωB97M-V's).", "of_which_eV": {"zero-point": -0.13, "spin–orbit": -0.1}, "dissociation_energy_of_WEtCl5⁺_into_these_in_ωB97M-V_eV": 1.67}, {"dissociative attachment": "e⁻ + WEtCl5 → WCl5⁻ + C2H5", "eV": {"ωB97M-V": -2.79, "PBE0-D3(BJ)": -2.39, "r²SCAN-D4": -2.2, "B2GP-PLYP-D3(BJ)": -2.18}, "agreement": "They agree on its sign, and span 0.61 eV (22% of ωB97M-V's).", "of_which_eV": {"zero-point": -0.18, "spin–orbit": -0.04}, "dissociation_energy_of_WEtCl5⁻_into_these_in_ωB97M-V_eV": 1.19}, {"dissociative attachment": "e⁻ + WEtCl5 → WCl5 + C2H5⁻", "eV": {"ωB97M-V": 1.03, "PBE0-D3(BJ)": 1.3, "r²SCAN-D4": 1.36, "B2GP-PLYP-D3(BJ)": 1.43}, "agreement": "They agree on its sign, and span 0.40 eV (39% of ωB97M-V's).", "of_which_eV": {"zero-point": -0.2, "spin–orbit": -0.1}, "dissociation_energy_of_WEtCl5⁻_into_these_in_ωB97M-V_eV": 5.01}, {"ion pair": "e⁻ + WEtCl5 → WCl5⁻ + C2H5⁺ + e⁻", "eV": {"ωB97M-V": 5.21, "PBE0-D3(BJ)": 5.77, "r²SCAN-D4": 6.09, "B2GP-PLYP-D3(BJ)": 5.9}, "agreement": "They agree on its sign, and span 0.88 eV (17% of ωB97M-V's).", "of_which_eV": {"zero-point": -0.14, "spin–orbit": -0.04}}]}, {"parts": [{"species": "WEtCl4", "name": "tetrachloro(ethyl)tungsten", "spins": {"WEtCl4": "doublet", "WEtCl4⁺": "singlet", "WEtCl4⁻": "triplet"}, "in_ωB97M-V_eV": {"adiabatic ionisation energy": 8.23, "adiabatic electron affinity": 3.07}}, {"species": "Cl", "name": "chlorine atom", "spins": {"Cl": "doublet", "Cl⁺": "triplet", "Cl⁻": "singlet"}, "in_ωB97M-V_eV": {"adiabatic ionisation energy": 12.99, "adiabatic electron affinity": 3.59}}], "thresholds": [{"bond dissociation energy at 0 K": "WEtCl5 → WEtCl4 + Cl", "eV": {"ωB97M-V": 1.76, "PBE0-D3(BJ)": 1.98, "r²SCAN-D4": 2.2, "B2GP-PLYP-D3(BJ)": 2.11}, "agreement": "They agree on its sign, and span 0.44 eV (25% of ωB97M-V's).", "of_which_eV": {"zero-point": -0.03, "spin–orbit": -0.14}}, {"dissociative ionisation": "e⁻ + WEtCl5 → WEtCl4⁺ + Cl + 2 e⁻", "eV": {"ωB97M-V": 9.98, "PBE0-D3(BJ)": 9.97, "r²SCAN-D4": 10.01, "B2GP-PLYP-D3(BJ)": 9.98}, "agreement": "They agree on its sign, and span 0.04 eV (0% of ωB97M-V's).", "of_which_eV": {"zero-point": 0.0, "spin–orbit": -0.07}, "dissociation_energy_of_WEtCl5⁺_into_these_in_ωB97M-V_eV": 2.87}, {"dissociative ionisation": "e⁻ + WEtCl5 → WEtCl4 + Cl⁺ + 2 e⁻", "eV": {"ωB97M-V": 14.74, "PBE0-D3(BJ)": 14.96, "r²SCAN-D4": 15.23, "B2GP-PLYP-D3(BJ)": 14.99}, "agreement": "They agree on its sign, and span 0.49 eV (3% of ωB97M-V's).", "of_which_eV": {"zero-point": -0.03, "spin–orbit": -0.11}, "dissociation_energy_of_WEtCl5⁺_into_these_in_ωB97M-V_eV": 7.63}, {"dissociative attachment": "e⁻ + WEtCl5 → WEtCl4⁻ + Cl", "eV": {"ωB97M-V": -1.32, "PBE0-D3(BJ)": -0.85, "r²SCAN-D4": -0.49, "B2GP-PLYP-D3(BJ)": -0.71}, "agreement": "They agree on its sign, and span 0.83 eV (63% of ωB97M-V's).", "of_which_eV": {"zero-point": -0.07, "spin–orbit": -0.1}, "dissociation_energy_of_WEtCl5⁻_into_these_in_ωB97M-V_eV": 2.66}, {"dissociative attachment": "e⁻ + WEtCl5 → WEtCl4 + Cl⁻", "eV": {"ωB97M-V": -1.83, "PBE0-D3(BJ)": -1.54, "r²SCAN-D4": -1.37, "B2GP-PLYP-D3(BJ)": -1.4}, "agreement": "They agree on its sign, and span 0.46 eV (25% of ωB97M-V's).", "of_which_eV": {"zero-point": -0.03, "spin–orbit": -0.1}, "dissociation_energy_of_WEtCl5⁻_into_these_in_ωB97M-V_eV": 2.14}, {"ion pair": "e⁻ + WEtCl5 → WEtCl4⁺ + Cl⁻ + e⁻", "eV": {"ωB97M-V": 6.4, "PBE0-D3(BJ)": 6.45, "r²SCAN-D4": 6.44, "B2GP-PLYP-D3(BJ)": 6.47}, "agreement": "They agree on its sign, and span 0.07 eV (1% of ωB97M-V's).", "of_which_eV": {"zero-point": 0.0, "spin–orbit": -0.03}}]}], "notes": ["In ωB97M-V the lowest dissociative ionisation here is e⁻ + WEtCl5 → WCl5 + C2H5⁺ + 2 e⁻, at 8.78 eV. It's the lowest in the other methods too.", "In ωB97M-V the lowest dissociative attachment here is e⁻ + WEtCl5 → WCl5⁻ + C2H5, at -2.79 eV. It's the lowest in the other methods too."]}, "structures": [{"species": "WEtCl5", "spin": "singlet", "in_ωB97X-D3(BJ)": {"parts": [{"part": "W", "count": 1, "Hirshfeld_charge_e": 0.56}, {"part": "Et", "count": 1, "distances_Å": {"W–C": 2.127}, "Hirshfeld_charge_e": -0.01}, {"part": "Cl", "count": 1, "distances_Å": {"W–Cl": 2.344}, "Hirshfeld_charge_e": -0.16}, {"part": "Cl", "count": 3, "distances_Å": {"W–Cl": 2.27}, "Hirshfeld_charge_e": -0.09}, {"part": "Cl", "count": 1, "distances_Å": {"W–Cl": 2.294}, "Hirshfeld_charge_e": -0.14}], "angles_degrees": {"C–W–Cl": [77, 83, 87, 108, 156], "Cl–W–Cl": [80, 85, 87, 91, 93, 95, 99, 102, 164, 173]}, "zero_point_energy_eV": 1.969, "atoms_Å": "W 0.000 0.000 0.000; C -0.452 -0.818 -3.131; C -0.819 0.067 -1.962; H 0.611 -0.745 -3.395; H -1.050 -0.542 -4.014; H -0.679 -1.868 -2.889; H -1.907 0.130 -1.850; H -0.429 1.111 -2.077; Cl -1.088 -2.070 -0.170; Cl -1.922 0.989 0.693; Cl 0.969 2.033 0.438; Cl 1.902 -0.522 -1.114; Cl 0.724 -0.986 1.917"}}, {"species": "WEtCl5⁺", "spin": "doublet", "⟨S²⟩_in_ωB97M-V": 0.75, "starts_relaxed": {"by the learned potential": 20, "by DFT": 3}, "in_ωB97X-D3(BJ)": {"parts": [{"part": "W", "count": 1, "Hirshfeld_charge_e": 0.55, "Hirshfeld_spin": 0.73}, {"part": "Et", "count": 1, "distances_Å": {"W–C": 3.61}, "Hirshfeld_charge_e": 0.26, "Hirshfeld_spin": 0.01}, {"part": "Cl", "count": 1, "distances_Å": {"W–Cl": 2.563}, "Hirshfeld_charge_e": 0.11, "Hirshfeld_spin": 0.01}, {"part": "Cl", "count": 2, "distances_Å": {"W–Cl": 2.199}, "Hirshfeld_charge_e": 0.03, "Hirshfeld_spin": 0.02}, {"part": "Cl", "count": 2, "distances_Å": {"W–Cl": 2.207}, "Hirshfeld_charge_e": 0.01, "Hirshfeld_spin": 0.1}], "angles_degrees": {"C–W–Cl": [29, 71, 75, 110, 154], "Cl–W–Cl": [81, 85, 96, 115, 118, 124, 177]}, "zero_point_energy_eV": 2.016, "atoms_Å": "W 0.000 0.000 0.000; C -1.263 -2.377 -3.746; C -1.886 -1.491 -2.694; H -0.170 -2.262 -3.779; H -1.673 -2.081 -4.724; H -1.509 -3.435 -3.579; H -2.975 -1.601 -2.610; H -1.631 -0.429 -2.803; Cl -1.282 -1.965 -1.030; Cl -1.944 1.028 0.008; Cl 1.130 1.632 0.966; Cl 1.302 -0.158 -1.773; Cl 0.384 -1.514 1.560"}}, {"species": "WEtCl5⁻", "spin": "doublet", "⟨S²⟩_in_ωB97M-V": 0.76, "starts_relaxed": {"by the learned potential": 20, "by DFT": 2}, "in_ωB97X-D3(BJ)": {"parts": [{"part": "W", "count": 1, "Hirshfeld_charge_e": 0.46, "Hirshfeld_spin": 0.78}, {"part": "Et", "count": 1, "distances_Å": {"W–C": 2.135}, "Hirshfeld_charge_e": -0.23, "Hirshfeld_spin": 0.01}, {"part": "Cl", "count": 1, "distances_Å": {"W–Cl": 2.378}, "Hirshfeld_charge_e": -0.25, "Hirshfeld_spin": 0.02}, {"part": "Cl", "count": 1, "distances_Å": {"W–Cl": 2.343}, "Hirshfeld_charge_e": -0.25, "Hirshfeld_spin": 0.07}, {"part": "Cl", "count": 1, "distances_Å": {"W–Cl": 2.319}, "Hirshfeld_charge_e": -0.22, "Hirshfeld_spin": 0.02}, {"part": "Cl", "count": 1, "distances_Å": {"W–Cl": 2.336}, "Hirshfeld_charge_e": -0.22, "Hirshfeld_spin": 0.07}, {"part": "Cl", "count": 1, "distances_Å": {"W–Cl": 2.374}, "Hirshfeld_charge_e": -0.29, "Hirshfeld_spin": 0.04}], "angles_degrees": {"C–W–Cl": [80, 88, 90, 101, 162], "Cl–W–Cl": [83, 88, 91, 92, 97, 176, 180]}, "zero_point_energy_eV": 1.932, "atoms_Å": "W 0.000 0.000 0.000; C -0.462 -0.718 -3.120; C -0.876 0.151 -1.942; H 0.608 -0.609 -3.348; H -1.038 -0.461 -4.028; H -0.648 -1.779 -2.889; H -1.968 0.142 -1.813; H -0.583 1.211 -2.103; Cl -1.039 -2.133 -0.170; Cl -1.945 0.962 0.885; Cl 1.015 2.077 0.176; Cl 1.976 -0.807 -0.951; Cl 0.646 -0.812 2.136"}}], "notes_on_the_results": {"doubts": ["ωB97M-V lies 0.57 eV outside the other functionals' range for e⁻ + WEtCl5 → WCl5⁻ + C2H5⁺ + e⁻ (and over 0.3 eV for the adiabatic electron affinity, the anion's vertical detachment energy and 2 more thresholds), so the main value is unsure. In smaller compounds of transition metals where it did so, CCSD(T) usually lay towards the others."]}, "run_times": ["ωB97X-D3(BJ) relaxations of a neutral species, with its vibrations, and its single points in four functionals and with spin–orbit coupling, and its ions at that structure, its Hartree–Fock orbitals and its dipole in small fields, in PySCF, 3 runs (6 to 13 atoms): 1,350 to 3,425 s each on 8 vCPUs (AMD EPYC).", "search over the ions' shapes, conformers and spins, with the learned potential OrbMol-v2, 4 runs (6 to 13 atoms): 30 to 64 s each on 4 vCPUs (AMD EPYC).", "ωB97X-D3(BJ) relaxations of a cation, with its vibrations, and its single points in four functionals and with spin–orbit coupling, in PySCF, 3 runs (6 to 13 atoms): 1,019 to 2,111 s each on 8 vCPUs (AMD EPYC).", "ωB97X-D3(BJ) relaxations of an anion, with its vibrations, and its single points in four functionals and with spin–orbit coupling, in PySCF, 3 runs (6 to 13 atoms): 2,728 to 3,834 s each on 8 vCPUs (AMD EPYC).", "ωB97X-D3(BJ) relaxations of a neutral species, with its vibrations, and its single points in four functionals and with spin–orbit coupling, and its ions at that structure, its Hartree–Fock orbitals and its dipole in small fields, in PySCF, 2 runs (1 to 7 atoms): 20 to 108 s each on 4 vCPUs (AMD EPYC).", "ωB97X-D3(BJ) relaxations of a cation, with its vibrations, and its single points in four functionals and with spin–orbit coupling, in PySCF, 2 runs (1 to 7 atoms): 14 to 83 s each on 4 vCPUs (AMD EPYC).", "ωB97X-D3(BJ) relaxations of an anion, with its vibrations, and its single points in four functionals and with spin–orbit coupling, in PySCF, 2 runs (1 to 7 atoms): 13 to 101 s each on 4 vCPUs (AMD EPYC, Intel Xeon).", "search over shapes, conformers and spins, with the learned potential OrbMol-v2 (12 atoms): 45 s on 4 vCPUs (AMD EPYC)."]}